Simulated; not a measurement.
{"property": "core-level binding energies and their shifts (XPS)", "surface": "β-Si₃N₄(0001) with 6.0 NH₂ and 6.0 NH per nm²", "species": "Mo(NtBu)2(NMe2)2 (bis(tert-butylimido)bis(dimethylamido)molybdenum), adsorbed whole. No atom of it is within bonding distance of the surface. It accepts 1 hydrogen bond.", "structure_from": "r²SCAN+rVV10 in our DFT code relaxed it, after a search with a learned potential. It's the lowest structure found in which the adsorbate stays whole, and its reactions, which may lead lower, weren't searched for. In that functional it lies at -0.83 eV from the clean slab and the free adsorbate.", "series": ["Core levels after adsorption of compounds of Mo on β-Si₃N₄(0001) with 6.0 NH₂ and 6.0 NH per nm², changing the ligands", "Core levels after adsorption of Mo(NtBu)2(NMe2)2 on the metals, nitrides and oxides that meet in selective deposition, changing the surface"], "slab": "The slab was cut from the bulk crystal, with five atomic planes. Its lowest layers are held at the bulk's places, and their cut bonds are capped with H. Its top was annealed with the learned potential PET-MAD-S 1.6, and r²SCAN+rVV10 then chose among several forms. Here its cell has 45 Si, 73 N, 75 H, Mo and 12 C in all, on 1.50 nm², which makes 0.67 of the added species per nm². The crystal's own narrow channels run straight through the slab, to its held back.", "definition": "A binding energy is the energy that takes one electron out of that atom's core shell, with the other electrons relaxed and the nuclei held, as in the main line of an X-ray photoelectron spectrum (XPS). It counts from the clean face's vacuum level, with the substrate's own lines held where they are on the clean face, as spectra are aligned in practice. A measured spectrum counts from the sample's Fermi level, and so lies several eV lower, so it's the distances between the lines here, the substrate's included, that compare with one. A shift is this line less the other, so that a positive one is a higher binding energy. Its initial-state part is the change in the depth of the shell's Kohn–Sham level without a hole, and its final-state part is the rest, which is negative where the hole is better screened. Satellites, multiplets and vibrations are left out.", "method": "Plane-wave PAW DFT in VASP 6.6.1, in r²SCAN, HSE06 and PBEsol, all on that one structure, with a cutoff of 450 eV, real-space projectors, Gaussian smearing of 0.05 eV, the Γ point, and the Coulomb kernel cut off across the vacuum. The PAW files are Si_GW, N_GW, H, Mo_sv and C. Each energy is the difference of two self-consistent total energies, with and without the hole (ΔSCF). The hole is spherical and has no spin, and the rest of the core is frozen. The runs have no spin. The electron leaves the slab. Our own classical correction turns the thin slab, with a hole in every cell, into a thick solid with one hole. It treats the hole as a charge in a layered dielectric (after Komsa and Pasquarello, Phys. Rev. Lett. 110, 095505, 2013), whose permittivity is the slab's own answer to a field in r²SCAN. With a hole the bands' fillings are held, with few or no empty bands, so VASP's warnings of too few bands and of their order are expected. The energy is minimised until a step gains under 3 meV, or for at most 16 steps (twice, if those still gain over 30), in PBEsol from the ground state's orbitals, and then in each other functional from the last one's. That aims at the state which grows out of the ground state, though where the hole pulls an empty level down, electrons can drift into it. Charges are Bader's, from critic2, and count the hole's own. They're only a rough guide to a shift, since a hole makes its atom's basin swell, and the border between two atoms of one element moves easily. So a species' gain of Bader electrons overstates what the hole draws from the slab, most of all where its atom is bonded to the surface. A bond here is a distance within about 0.4 Å of the sum of two covalent radii.", "scale": "", "known_errors": "Our lab check was on OH, water and small molecules on oxides, half of them on TiO₂. r²SCAN missed 14 measured shifts between two lines of one element in one sample by 0.30 eV on average, or 11% of their mean size (HSE06 by 0.31 eV and PBEsol by 0.29 eV), and by 1.1 at most, and had the right sign in 14 of the 14 of 0.2 eV or more. It missed 4 distances between lines of unlike elements by 0.34 eV on average, or 0.16% (HSE06 by 0.26 eV and PBEsol by 0.53 eV), and by 0.5 at most. That met our own marks. It had no case like this one, with such a species on this sort of substrate, so these values' errors may be larger. A transition metal's own line in a compound is less sure: r²SCAN missed 6 measured shifts of Ti, Cr, Fe and Co between gases by 0.45 eV on average, or 18% (HSE06 by 0.30 eV). The scale of Mo is set in a metallic crystal, and carries over to other materials less well. On such scales r²SCAN's binding energies of gases were off from measurements by -0.1 to +0.1 eV for Sn, -1.2 to -0.3 eV for Ti, -1.1 to -0.3 eV for Cr, +0.3 to +0.4 eV for Fe and +0.2 to +0.9 eV for Co (at most 0.3%), and no other element was tested. A distance between such a line and another element's has that error too, and shifts between like compounds should be surer. On the molecules by which we chose the PAW files, r²SCAN's shifts differed on average from those of all-electron PySCF, whose whole core relaxes, by 0.17 eV for Mo (3%; 4 molecules; 0.04 eV in the final-state part alone), 0.04 eV for N (1%; 8 molecules; 0.02 eV in the final-state part alone), 0.05 eV for C (1%; 10 molecules; 0.03 eV in the final-state part alone) and 0.18 eV for Si (7%; 6 molecules; 0.11 eV in the final-state part alone). In tests on a few insulators and semiconductors, a line moved by 0.03 eV on average and 0.16 at most with the holes twice as far apart, at the same coverage (21 holes, in PBEsol); by 0.03 eV on average and 0.10 at most with a thicker slab (9 holes, in PBEsol); by 0.01 eV on average and 0.08 at most with a finer k-mesh (15 holes, in PBEsol); by 0.03 eV on average and 0.13 at most with a cutoff of 600 eV and exact projectors (9 holes, in r²SCAN). Between our thin slabs of one compound, the distance of the substrate's own lines from each other varies by up to about 0.4 eV (0.7 in SrTiO₃). No shift of a surface species from a free molecule was checked against measurements, and such a one also has the error of the face's vacuum level. The lines are for this coverage, and include the field of the species in the other cells. In three PBEsol tests outside metals, a quarter of the coverage moved a line by 0.14 to 0.37 eV, or 14 to 27% of the species' change to the vacuum level. A line also depends on its structure: bonds 0.02 Å shorter moved one molecule's Hf 4f by 0.22 eV.", "substrate": {"about": "Its own lines are of a hole on one atom near the clean slab's middle, which is only 4 Å under its outermost atoms, moved by their initial-state shifts to the mean of that element's atoms there.", "binding_energy_eV": {"Si 2p3/2": {"r²SCAN": 104.67, "HSE06": 104.68, "PBEsol": 104.55}, "N 1s": {"r²SCAN": 400.42, "HSE06": 400.44, "PBEsol": 400.55}}, "standard_deviation_of_those_atoms'_levels_in_r²SCAN_eV": {"Si": 0.05, "N": 0.1}, "electronic_permittivity_in_the_slab's_middle_in_r²SCAN": 4.0, "change_of_the_vacuum_level_from_the_clean_face's_in_r²SCAN_eV": -0.21}, "lines": [{"line": "Mo 3d5/2", "atom": "Mo1", "which_is": "Mo in Mo(NtBu)2(NMe2)2 (which has no bond to the surface), bonded to 4 N", "atoms_like_it_with_itself": 1, "bond_lengths_ang": {"N": [1.75, 1.75, 1.98, 1.98]}, "height_over_the_clean_face's_outermost_heavy_atom_ang": 3.8, "binding_energy_eV": {"r²SCAN": 234.68, "HSE06": 235.25, "PBEsol": 234.32}, "shifts": [{"from": "free Mo(NtBu)2(NMe2)2's Mo bonded to 4 N", "eV": {"r²SCAN": -0.5, "HSE06": -0.5, "PBEsol": -0.52}, "initial-state_part_in_r²SCAN_eV": 0.21, "final-state_part_in_r²SCAN_eV": -0.71}], "in_r²SCAN": {"bader_charge_without_and_with_the_hole_e": [2.21, 1.85], "species'_gain_of_bader_electrons_with_the_hole": 0.06, "correction_for_the_hole's_images_already_included_eV": 2.74}}, {"line": "N 1s", "atom": "N2", "which_is": "N in Mo(NtBu)2(NMe2)2 (which has no bond to the surface), bonded to 2 C and Mo", "atoms_like_it_with_itself": 2, "bond_lengths_ang": {"C": [1.45, 1.46], "Mo": [1.98]}, "hydrogen_bonds": ["accepted from N, 2.30 Å from the H"], "height_over_the_clean_face's_outermost_heavy_atom_ang": 3.0, "binding_energy_eV": {"r²SCAN": 402.51, "HSE06": 402.56, "PBEsol": 402.67}, "shifts": [{"from": "the substrate's own line", "eV": {"r²SCAN": 2.09, "HSE06": 2.12, "PBEsol": 2.12}, "initial-state_part_in_r²SCAN_eV": 2.08, "final-state_part_in_r²SCAN_eV": 0.01}, {"from": "free Mo(NtBu)2(NMe2)2's N bonded to 2 C and Mo", "eV": {"r²SCAN": -0.55, "HSE06": -0.57, "PBEsol": -0.57}, "initial-state_part_in_r²SCAN_eV": 0.21, "final-state_part_in_r²SCAN_eV": -0.76}], "in_r²SCAN": {"bader_charge_without_and_with_the_hole_e": [-1.22, -1.17], "species'_gain_of_bader_electrons_with_the_hole": 0.06, "correction_for_the_hole's_images_already_included_eV": 2.68}}, {"line": "C 1s", "atom": "C3", "which_is": "C in Mo(NtBu)2(NMe2)2 (which has no bond to the surface), bonded to 3 H and N", "atoms_like_it_with_itself": 4, "bond_lengths_ang": {"H": [1.09, 1.1, 1.1], "N": [1.45]}, "height_over_the_clean_face's_outermost_heavy_atom_ang": 2.5, "binding_energy_eV": {"r²SCAN": 289.87, "HSE06": 289.9, "PBEsol": 289.81}, "shifts": [{"from": "free Mo(NtBu)2(NMe2)2's C bonded to 3 H and N", "eV": {"r²SCAN": -0.89, "HSE06": -0.88, "PBEsol": -0.93}, "initial-state_part_in_r²SCAN_eV": 0.01, "final-state_part_in_r²SCAN_eV": -0.9}], "in_r²SCAN": {"bader_charge_without_and_with_the_hole_e": [0.41, -0.73], "species'_gain_of_bader_electrons_with_the_hole": 0.06, "range_of_the_like_atoms'_initial-state_shifts_from_this_one_eV": [-0.08, 0.26], "correction_for_the_hole's_images_already_included_eV": 2.62}}, {"line": "N 1s", "atom": "N4", "which_is": "N in Mo(NtBu)2(NMe2)2 (which has no bond to the surface), bonded to C and Mo", "atoms_like_it_with_itself": 2, "bond_lengths_ang": {"C": [1.44], "Mo": [1.75]}, "height_over_the_clean_face's_outermost_heavy_atom_ang": 5.5, "binding_energy_eV": {"r²SCAN": 401.51, "HSE06": 401.62, "PBEsol": 401.69}, "shifts": [{"from": "the substrate's own line", "eV": {"r²SCAN": 1.09, "HSE06": 1.18, "PBEsol": 1.14}, "initial-state_part_in_r²SCAN_eV": 1.62, "final-state_part_in_r²SCAN_eV": -0.53}, {"from": "free Mo(NtBu)2(NMe2)2's N bonded to C and Mo", "eV": {"r²SCAN": -0.56, "HSE06": -0.58, "PBEsol": -0.59}, "initial-state_part_in_r²SCAN_eV": 0.14, "final-state_part_in_r²SCAN_eV": -0.7}], "in_r²SCAN": {"bader_charge_without_and_with_the_hole_e": [-1.19, -1.1], "species'_gain_of_bader_electrons_with_the_hole": 0.06, "range_of_the_like_atoms'_initial-state_shifts_from_this_one_eV": [0.0, 0.27], "correction_for_the_hole's_images_already_included_eV": 2.75}}, {"line": "C 1s", "atom": "C5", "which_is": "C in Mo(NtBu)2(NMe2)2 (which has no bond to the surface), bonded to N and 3 C", "atoms_like_it_with_itself": 2, "bond_lengths_ang": {"N": [1.44], "C": [1.53, 1.53, 1.53]}, "height_over_the_clean_face's_outermost_heavy_atom_ang": 6.9, "binding_energy_eV": {"r²SCAN": 290.62, "HSE06": 290.73, "PBEsol": 290.71}, "shifts": [{"from": "free Mo(NtBu)2(NMe2)2's C bonded to N and 3 C", "eV": {"r²SCAN": -0.37, "HSE06": -0.37, "PBEsol": -0.4}, "initial-state_part_in_r²SCAN_eV": 0.19, "final-state_part_in_r²SCAN_eV": -0.56}], "in_r²SCAN": {"bader_charge_without_and_with_the_hole_e": [0.47, -0.66], "species'_gain_of_bader_electrons_with_the_hole": 0.05, "correction_for_the_hole's_images_already_included_eV": 2.93}}, {"line": "C 1s", "atom": "C6", "which_is": "C in Mo(NtBu)2(NMe2)2 (which has no bond to the surface), bonded to 3 H and C", "atoms_like_it_with_itself": 6, "bond_lengths_ang": {"H": [1.09, 1.09, 1.09], "C": [1.53]}, "height_over_the_clean_face's_outermost_heavy_atom_ang": 5.1, "binding_energy_eV": {"r²SCAN": 289.45, "HSE06": 289.49, "PBEsol": 289.45}, "shifts": [{"from": "free Mo(NtBu)2(NMe2)2's C bonded to 3 H and C", "eV": {"r²SCAN": -0.43, "HSE06": -0.43, "PBEsol": -0.46}, "initial-state_part_in_r²SCAN_eV": 0.18, "final-state_part_in_r²SCAN_eV": -0.61}], "in_r²SCAN": {"bader_charge_without_and_with_the_hole_e": [0.02, -1.08], "species'_gain_of_bader_electrons_with_the_hole": 0.05, "range_of_the_like_atoms'_initial-state_shifts_from_this_one_eV": [-0.06, 0.02], "correction_for_the_hole's_images_already_included_eV": 2.79}}], "agreement_of_the_functionals": {"shifts_whose_sign_they_agree_on": 8, "shifts_whose_sign_they_disagree_on": 0, "their_mean_span": "0.04 eV, or 5% of the shifts' mean size"}, "clean_face's_top_atoms'_binding_energies_in_r²SCAN_eV": ["N bonded to 2 H and Si, 0.0 Å deep: 402.16", "N bonded to H and 2 Si, 1.5 Å deep: 400.95", "N bonded to 3 Si, 1.2 Å deep: 400.59", "N bonded to 3 Si, 2.9 Å deep: 400.64"], "structure": {"about": "In Å, with z along the outward normal. The atoms with lines are numbered, and the rest of the species and the slab's nearest atoms follow.", "cell_ang": [[13.158, 0.0, 0.0], [-6.579, 11.395, 0.0], [0.0, 0.0, 28.0]], "atoms": ["Mo1 0.00 0.00 0.00", "N2 1.60 0.88 -0.77", "C3 -1.66 -2.23 -1.23", "N4 0.26 -0.15 1.73", "C5 0.41 -0.15 3.15", "C6 -2.74 1.99 1.33", "C -2.11 3.28 -0.74", "C -2.47 1.90 -0.17", "C -3.71 1.35 -0.89", "N -1.36 1.01 -0.43", "H -1.88 3.21 -1.80", "H -1.23 3.68 -0.22", "H -2.94 3.98 -0.60", "H -3.97 0.36 -0.50", "H -4.56 2.01 -0.74", "H -3.53 1.25 -1.96", "H -1.85 2.35 1.85", "H -3.00 1.01 1.73", "H -3.57 2.68 1.53", "C -0.92 -0.55 3.80", "C 0.81 1.26 3.62", "C 1.50 -1.16 3.53", "H -1.70 0.17 3.55", "H -1.23 -1.53 3.45", "H -0.82 -0.59 4.89", "H 1.75 1.55 3.14", "H 0.05 1.98 3.34", "H 0.95 1.28 4.70", "H 1.22 -2.16 3.20", "H 1.65 -1.18 4.61", "H 2.44 -0.88 3.06", "C 0.38 -2.92 -0.16", "N -0.36 -1.81 -0.73", "H 0.58 -3.68 -0.92", "H 1.34 -2.59 0.23", "H -0.18 -3.39 0.67", "H -1.53 -3.09 -1.91", "H -2.14 -1.43 -1.78", "H -2.32 -2.56 -0.42", "C 2.89 0.43 -0.28", "C 1.64 2.27 -1.19", "H 2.86 -0.61 0.03", "H 3.22 1.03 0.59", "H 3.66 0.52 -1.06", "H 0.68 2.55 -1.62", "H 2.41 2.42 -1.96", "H 1.86 2.94 -0.35", "H -2.90 -3.02 -3.66", "H -2.18 1.47 -3.71", "H 2.20 0.29 -2.91", "H 0.45 -2.42 -2.92", "H 0.16 3.62 -3.66", "H -2.90 4.56 -3.64", "H -1.04 0.60 -2.88", "H 0.19 -3.93 -3.60", "H 3.68 0.72 -3.60", "N 2.70 0.53 -3.76", "H -4.28 3.99 -2.90", "H -4.09 1.23 -4.58", "N 0.50 -2.98 -3.76", "N -1.50 0.73 -3.77", "H -6.17 1.33 -2.90", "H -2.12 -1.27 -4.57", "H 1.31 2.08 -4.57", "H 0.35 5.10 -2.89", "N 0.46 4.59 -3.76", "H -4.27 -3.59 -2.90", "N -3.88 -3.25 -3.76", "N -3.88 4.35 -3.76", "N -6.12 0.79 -3.76", "H 4.44 2.50 -4.56"]}, "run_times": ["the ground state of a slab in VASP, in PBEsol and then r²SCAN and then HSE06, with its answer to a field (206 atoms): 2,977 s on 16 vCPUs (AMD EPYC).", "a core hole of a slab in VASP, in PBEsol and then r²SCAN and then HSE06, 6 runs (206 atoms): 1,064 to 2,197 s each on 16 vCPUs (AMD EPYC, Intel Xeon)."]}